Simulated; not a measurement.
{"material": "amorphous B₁O₁.₀₉N₀.₂₇ on monolayer MoSe₂", "family": "amorphous insulators on monolayer channels", "design": {"channel": "MoSe2", "host": "B", "guest": null, "share": 0.4, "nitrogen": 0.2}, "what": "one periodic stack of amorphous B₁O₁.₀₉N₀.₂₇ and monolayer MoSe₂, with two interfaces", "formula": "Mo12B67H8N19O76Se24", "method": "A stack is periodic, with one perfect trigonal prismatic sheet of 12 formula units between the two faces of a film of the insulator. The film was melted and quenched alone by the learned potential PET-MAD, with every mass set to 25 u, and four hydrogens on each face, which extra anions balance (two H₂O in an oxide). Restraints kept it within 21 Å, the anions apart, and each hydrogen on an anion near its face. That potential, with D3's dispersion, laid the sheet on the film and set the stack's height. Then r²SCAN+rVV10 relaxed its atoms for up to about eight steps at Γ, and r²SCAN at one other k-point lined up the sheet and the film's middle by the potentials at their atoms. The insulator's edges are medians over 6 cells of the glass alone, which PET-MAD quenched and r²SCAN relaxed. They are from PBE0 with 1/ε∞ of exact exchange, in one snapshot of PET-MAD's zero-point and 300 K vibrations. The sheet is cut from the 2H crystal, as r²SCAN+rVV10 relaxes that. Its edges are the free sheet's in HSE06, each moved as spin–orbit coupling moves r²SCAN's. The code is our DFT code, but for the crystal, the spin–orbit shifts and the glass's ε∞, which are VASP's.", "check_against_measurements": {"summary": "This method failed its check, against 20 barriers for holes by photoemission on MoS₂ and WS₂ of one or more layers. A change of insulator was 1.31 eV off (root mean square), where 0.5 was allowed and predicting no change gives 1.28. The values were 1.0 eV off, and the worst, one each of TiO₂ and ZnO, 2.5 eV. Three changes of channel on silica were 0.95 eV off, against 0.57. Six conduction edges by internal photoemission were from 0.4 eV too low to 1.4 eV too high. These figures are from before hydrogen was tethered to the anions in the melt. The channel's gap, which the barrier for electrons subtracts, is unchecked, as are the density, the permittivity and the bonds.", "properties": {}}, "caveats": ["The barriers rest on the dipoles of the film's faces, which the potential and the assumed amount of hydrogen set, and the standard errors leave that out. The potential feels no long-range field, and nothing keeps a film unpolarised. So a stack's barriers are for the film's middle, between faces whose own can differ by 2 eV. An insulator that is grown on a sheet may meet it quite differently, and its screening of the sheet's gap isn't included.", "A stack has a gap if r²SCAN gives it over 0.3 eV at its one k-point. The others are averaged in, and the mean is unsound if they are the majority.", "By our own rule, a cell is partly crystallised if its cations' strongest Bragg peak is over half a perfect crystal's. Glassy ones have 0.15 to 0.4 of it, and some lie between.", "The hybrid's gaps of these glasses can miss those of real films by about 2 eV either way. Silica's is 9.9 eV against a measured 8.9 (Afanas'ev and Stesmans, 2000).", "The quick quench leaves defects in some films, such as molecules of water, or silicon with under four anions."], "this_stack": {"electron_barrier_ev": 0.907, "hole_barrier_ev": 5.664, "r2scan_gap_at_one_k_point_ev": 1.68}, "mean_of_all_stacks": {"electron_barrier_ev": 2.953, "hole_barrier_ev": 3.617, "percent_with_a_gap": 81.25}, "partly_crystallised": false, "strongest_bragg_peak_of_the_cations": 0.108, "closest_pair_across_without_hydrogen": {"atoms": "Se–O", "angstrom": 3.07}, "hydrogens_on_no_anion": 0, "oxygens_with_two_or_more_hydrogens": 1, "quench_ps": 14.7, "structure_from_learned_potential": {"lattice_angstrom": [[11.46, 0.0, 0.0], [-5.73, 9.924, 0.0], [0.0, 0.0, 28.86]], "sites_fractional": [["Mo", 0.1538, 0.6498, 0.051], ["Se", 0.8204, 0.3149, 0.9933], ["Se", 0.8194, 0.3162, 0.1081], ["Mo", 0.32, 0.9827, 0.0506], ["Se", 0.9874, 0.6484, 0.9928], ["Se", 0.9867, 0.6503, 0.1072], ["Mo", 0.1536, 0.1498, 0.0508], ["Se", 0.8199, 0.8167, 0.9925], ["Se", 0.8204, 0.8158, 0.1065], ["Mo", 0.3212, 0.4829, 0.0516], ["Se", 0.9869, 0.1503, 0.9933], ["Se", 0.986, 0.1481, 0.1081], ["Mo", 0.4864, 0.8159, 0.0513], ["Se", 0.1534, 0.4812, 0.995], ["Se", 0.1533, 0.4831, 0.1087], ["Mo", 0.487, 0.3161, 0.0507], ["Se", 0.1545, 0.9844, 0.9931], ["Se", 0.1521, 0.9818, 0.1076], ["Mo", 0.6538, 0.6492, 0.0501], ["Se", 0.3202, 0.317, 0.9937], ["Se", 0.3206, 0.3156, 0.1085], ["Mo", 0.8199, 0.9829, 0.0501], ["Se", 0.4863, 0.6495, 0.9938], ["Se", 0.4889, 0.6501, 0.1085], ["Mo", 0.6535, 0.1491, 0.0506], ["Se", 0.3208, 0.8162, 0.9936], ["Se", 0.3193, 0.8166, 0.1085], ["Mo", 0.8203, 0.4824, 0.0504], ["Se", 0.4874, 0.1494, 0.9932], ["Se", 0.4867, 0.1493, 0.1077], ["Mo", 0.987, 0.8161, 0.0497], ["Se", 0.6538, 0.4821, 0.9929], ["Se", 0.654, 0.4833, 0.1077], ["Mo", 0.9861, 0.3151, 0.0513], ["Se", 0.6517, 0.9818, 0.9939], ["Se", 0.6544, 0.9832, 0.1082], ["N", 0.1549, 0.0149, 0.6354], ["O", 0.8078, 0.3402, 0.8759], ["B", 0.3966, 0.8862, 0.5154], ["B", 0.8898, 0.9353, 0.5458], ["N", 0.9512, 0.1992, 0.718], ["N", 0.5095, 0.2453, 0.2328], ["B", 0.7955, 0.4137, 0.725], ["B", 0.6995, 0.7934, 0.4221], ["O", 0.8016, 0.2785, 0.6344], ["O", 0.6533, 0.0633, 0.4357], ["N", 0.3716, 0.5465, 0.3964], ["O", 0.8257, 0.4873, 0.2741], ["B", 0.2814, 0.5698, 0.5889], ["O", 0.8995, 0.2743, 0.5631], ["B", 0.8895, 0.1648, 0.2461], ["O", 0.1614, 0.9483, 0.5567], ["B", 0.4919, 0.1098, 0.8291], ["B", 0.1689, 0.6489, 0.5071], ["N", 0.1782, 0.5146, 0.3476], ["O", 0.7347, 0.1279, 0.5126], ["B", 0.0077, 0.6793, 0.5589], ["O", 0.9464, 0.3033, 0.4815], ["B", 0.5142, 0.7268, 0.5991], ["O", 0.4105, 0.307, 0.7861], ["B", 0.0693, 0.4076, 0.4671], ["B", 0.1123, 0.9868, 0.6838], ["O", 0.3102, 0.4764, 0.5713], ["O", 0.2767, 0.2495, 0.6504], ["B", 0.0628, 0.0628, 0.339], ["N", 0.5585, 0.2523, 0.8321], ["N", 0.3629, 0.1532, 0.5868], ["B", 0.4168, 0.0022, 0.3439], ["O", 0.1558, 0.9148, 0.7074], ["O", 0.1439, 0.5275, 0.4908], ["O", 0.8512, 0.0453, 0.223], ["O", 0.6041, 0.294, 0.5689], ["O", 0.1608, 0.6996, 0.8818], ["O", 0.9283, 0.2763, 0.2193], ["B", 0.3302, 0.9023, 0.795], ["N", 0.8007, 0.4942, 0.7651], ["O", 0.7741, 0.5502, 0.3455], ["B", 0.1277, 0.8592, 0.751], ["O", 0.8634, 0.6361, 0.2096], ["B", 0.9879, 0.4073, 0.2348], ["B", 0.1239, 0.624, 0.6213], ["B", 0.9392, 0.2069, 0.3357], ["O", 0.3815, 0.9819, 0.5405], ["B", 0.3264, 0.5053, 0.7364], ["B", 0.7303, 0.5537, 0.788], ["O", 0.5578, 0.1707, 0.6375], ["B", 0.7195, 0.9484, 0.5923], ["B", 0.3764, 0.2622, 0.5489], ["O", 0.6044, 0.7316, 0.3909], ["O", 0.1534, 0.5447, 0.5928], ["O", 0.8687, 0.7809, 0.7098], ["O", 0.3924, 0.8396, 0.8143], ["B", 0.6957, 0.5079, 0.3837], ["O", 0.8338, 0.7203, 0.6328], ["O", 0.313, 0.3779, 0.4587], ["B", 0.8773, 0.7448, 0.2328], ["O", 0.3813, 0.7322, 0.3479], ["B", 0.8356, 0.8763, 0.4681], ["B", 0.8075, 0.6438, 0.594], ["B", 0.9294, 0.8648, 0.3031], ["O", 0.2232, 0.6777, 0.2866], ["O", 0.9318, 0.7672, 0.277], ["B", 0.5126, 0.2019, 0.5993], ["O", 0.8928, 0.6886, 0.5565], ["O", 0.7902, 0.1216, 0.9132], ["N", 0.8998, 0.3848, 0.7379], ["O", 0.9709, 0.9614, 0.5832], ["O", 0.0638, 0.6676, 0.5195], ["O", 0.0715, 0.4437, 0.2719], ["O", 0.0878, 0.4218, 0.6895], ["O", 0.3444, 0.4853, 0.7831], ["O", 0.844, 0.8343, 0.2134], ["O", 0.7645, 0.9154, 0.5529], ["B", 0.4423, 0.5066, 0.57], ["B", 0.0019, 0.1249, 0.7108], ["O", 0.1641, 0.6469, 0.6663], ["B", 0.6375, 0.0451, 0.4829], ["N", 0.4719, 0.4018, 0.5608], ["O", 0.9294, 0.9344, 0.5009], ["O", 0.502, 0.3663, 0.6623], ["O", 0.678, 0.5712, 0.6906], ["O", 0.8546, 0.9216, 0.288], ["O", 0.6076, 0.8517, 0.6137], ["O", 0.2855, 0.5937, 0.8983], ["N", 0.7037, 0.3703, 0.6864], ["B", 0.5872, 0.4239, 0.4351], ["B", 0.9306, 0.4194, 0.8632], ["B", 0.8819, 0.5396, 0.2322], ["O", 0.5089, 0.3511, 0.4693], ["B", 0.3214, 0.7718, 0.315], ["N", 0.3642, 0.0897, 0.3586], ["O", 0.3827, 0.6936, 0.6036], ["O", 0.612, 0.4736, 0.2853], ["O", 0.2151, 0.8275, 0.7706], ["B", 0.4812, 0.9021, 0.851], ["O", 0.6161, 0.4819, 0.8129], ["O", 0.3177, 0.1874, 0.4269], ["O", 0.7176, 0.7525, 0.4662], ["O", 0.0513, 0.0452, 0.7076], ["B", 0.1572, 0.58, 0.8891], ["O", 0.7768, 0.6893, 0.7844], ["B", 0.514, 0.5909, 0.3956], ["B", 0.3136, 0.6021, 0.365], ["B", 0.3968, 0.7075, 0.8919], ["B", 0.2678, 0.1437, 0.6265], ["N", 0.9723, 0.1094, 0.3591], ["B", 0.3619, 0.2865, 0.4652], ["N", 0.5756, 0.5102, 0.3999], ["O", 0.9721, 0.4831, 0.819], ["O", 0.5291, 0.018, 0.3661], ["B", 0.5981, 0.4124, 0.5715], ["B", 0.0864, 0.4075, 0.3777], ["B", 0.7349, 0.5045, 0.3009], ["N", 0.5025, 0.8245, 0.8851], ["B", 0.8624, 0.2389, 0.5179], ["B", 0.8457, 0.9329, 0.241], ["O", 0.31, 0.2109, 0.5104], ["O", 0.4718, 0.1035, 0.4325], ["O", 0.5228, 0.9307, 0.4983], ["B", 0.3768, 0.3911, 0.7653], ["B", 0.2976, 0.0178, 0.5591], ["B", 0.528, 0.3448, 0.8112], ["O", 0.9589, 0.4946, 0.2115], ["B", 0.553, 0.0635, 0.4109], ["O", 0.3007, 0.7547, 0.5087], ["O", 0.5451, 0.6342, 0.5815], ["O", 0.7788, 0.074, 0.6104], ["O", 0.0105, 0.8244, 0.7741], ["B", 0.6288, 0.4392, 0.68], ["O", 0.2932, 0.594, 0.7182], ["O", 0.7017, 0.5174, 0.5926], ["N", 0.3585, 0.4077, 0.7158], ["B", 0.8251, 0.206, 0.6013], ["O", 0.8831, 0.1719, 0.2932], ["O", 0.3528, 0.9043, 0.3113], ["B", 0.7907, 0.6879, 0.6778], ["O", 0.3794, 0.038, 0.8013], ["B", 0.0894, 0.9675, 0.5912], ["B", 0.1797, 0.5548, 0.692], ["B", 0.2752, 0.4372, 0.4266], ["O", 0.7068, 0.4305, 0.419], ["B", 0.2774, 0.1205, 0.3365], ["O", 0.5401, 0.0404, 0.8545], ["O", 0.0106, 0.922, 0.3404], ["B", 0.1534, 0.5452, 0.3011], ["B", 0.3842, 0.1309, 0.4087], ["B", 0.689, 0.2686, 0.6528], ["B", 0.977, 0.3324, 0.7156], ["B", 0.897, 0.0237, 0.3919], ["O", 0.0532, 0.6795, 0.6033], ["B", 0.3801, 0.3475, 0.6763], ["N", 0.1308, 0.3985, 0.4236], ["O", 0.9605, 0.3171, 0.359], ["O", 0.0476, 0.4575, 0.8908], ["N", 0.825, 0.9285, 0.4223], ["B", 0.8837, 0.764, 0.7564], ["N", 0.1902, 0.1507, 0.3202], ["B", 0.9011, 0.4571, 0.78], ["H", 0.4109, 0.1936, 0.2422], ["H", 0.5799, 0.4071, 0.2595], ["H", 0.5553, 0.2007, 0.2492], ["H", 0.5127, 0.2279, 0.1984], ["H", 0.0765, 0.6885, 0.8709], ["H", 0.7133, 0.0467, 0.8989], ["H", 0.6502, 0.2933, 0.8494], ["H", 0.7932, 0.203, 0.8994]]}, "structure_after_r2scan": {"lattice_angstrom": [[11.46, 0.0, 0.0], [-5.73, 9.924, 0.0], [0.0, 0.0, 28.86]], "sites_fractional": [["Mo", 0.1669, 0.6164, 0.0472], ["Se", 0.8341, 0.2839, 0.9897], ["Se", 0.8332, 0.2832, 0.105], ["Mo", 0.3335, 0.95, 0.0472], ["Se", 0.0001, 0.6158, 0.9893], ["Se", 0.0008, 0.6175, 0.1044], ["Mo", 0.1667, 0.1165, 0.0476], ["Se", 0.8333, 0.7833, 0.9893], ["Se", 0.834, 0.7836, 0.1041], ["Mo", 0.3337, 0.4501, 0.0478], ["Se", 0.0009, 0.1171, 0.9897], ["Se", 0.9997, 0.116, 0.1051], ["Mo", 0.5007, 0.7838, 0.0474], ["Se", 0.1668, 0.4486, 0.9903], ["Se", 0.1663, 0.4501, 0.1052], ["Mo", 0.5003, 0.2832, 0.0475], ["Se", 0.1671, 0.9507, 0.9896], ["Se", 0.1665, 0.9491, 0.1049], ["Mo", 0.667, 0.6167, 0.0472], ["Se", 0.3334, 0.2835, 0.99], ["Se", 0.3334, 0.283, 0.1051], ["Mo", 0.8337, 0.9503, 0.0471], ["Se", 0.5002, 0.6165, 0.9899], ["Se", 0.501, 0.6175, 0.105], ["Mo", 0.6676, 0.117, 0.0472], ["Se", 0.3339, 0.7836, 0.9896], ["Se", 0.3335, 0.7832, 0.1047], ["Mo", 0.8339, 0.4499, 0.0474], ["Se", 0.5006, 0.1171, 0.9895], ["Se", 0.5003, 0.1159, 0.1046], ["Mo", 0.0003, 0.7832, 0.0468], ["Se", 0.667, 0.4495, 0.9897], ["Se", 0.6674, 0.4504, 0.105], ["Mo", 0.9997, 0.2828, 0.0476], ["Se", 0.6671, 0.9504, 0.9896], ["Se", 0.6675, 0.9503, 0.1049], ["N", 0.156, 0.0123, 0.6326], ["O", 0.8517, 0.3634, 0.8729], ["B", 0.3888, 0.8959, 0.5068], ["B", 0.872, 0.9245, 0.5512], ["N", 0.9265, 0.1621, 0.6917], ["N", 0.4984, 0.2628, 0.2159], ["B", 0.791, 0.377, 0.7261], ["B", 0.6885, 0.8163, 0.4251], ["O", 0.7945, 0.2688, 0.6318], ["O", 0.6469, 0.1206, 0.4334], ["N", 0.3629, 0.5807, 0.4008], ["O", 0.7797, 0.5006, 0.267], ["B", 0.2286, 0.538, 0.5941], ["O", 0.8932, 0.2529, 0.5626], ["B", 0.8728, 0.2038, 0.2507], ["O", 0.158, 0.9682, 0.5517], ["B", 0.5281, 0.1159, 0.8349], ["B", 0.1717, 0.6626, 0.5134], ["N", 0.1718, 0.5478, 0.3517], ["O", 0.7263, 0.1228, 0.5098], ["B", 0.0145, 0.6711, 0.5771], ["O", 0.9383, 0.3041, 0.4819], ["B", 0.4532, 0.7238, 0.5861], ["O", 0.4393, 0.3077, 0.7944], ["B", 0.0573, 0.4202, 0.4716], ["B", 0.1134, 0.9772, 0.6813], ["O", 0.2641, 0.4528, 0.5739], ["O", 0.286, 0.2358, 0.6581], ["B", 0.0018, 0.0654, 0.3486], ["N", 0.5885, 0.257, 0.841], ["N", 0.3627, 0.1621, 0.5836], ["B", 0.3942, 0.035, 0.3452], ["O", 0.1882, 0.9393, 0.7055], ["O", 0.1142, 0.5293, 0.5014], ["O", 0.8422, 0.0885, 0.2266], ["O", 0.6077, 0.3389, 0.5771], ["O", 0.219, 0.7091, 0.8576], ["O", 0.9058, 0.3163, 0.2255], ["B", 0.3983, 0.9264, 0.7873], ["N", 0.8132, 0.4577, 0.7673], ["O", 0.738, 0.5553, 0.3417], ["B", 0.191, 0.8729, 0.7451], ["O", 0.8602, 0.6809, 0.2115], ["B", 0.9767, 0.447, 0.2405], ["B", 0.0951, 0.5858, 0.641], ["B", 0.9154, 0.2389, 0.3414], ["O", 0.3708, 0.9861, 0.5339], ["B", 0.3464, 0.4962, 0.7441], ["B", 0.77, 0.5367, 0.794], ["O", 0.5532, 0.1696, 0.6317], ["B", 0.6768, 0.9319, 0.5865], ["B", 0.3609, 0.271, 0.5494], ["O", 0.5957, 0.7597, 0.3928], ["O", 0.1059, 0.494, 0.6123], ["O", 0.919, 0.7382, 0.717], ["O", 0.4699, 0.8683, 0.8018], ["B", 0.6698, 0.5207, 0.382], ["O", 0.8417, 0.7077, 0.6425], ["O", 0.3028, 0.414, 0.465], ["B", 0.8609, 0.7819, 0.2356], ["O", 0.3722, 0.768, 0.3523], ["B", 0.8204, 0.8945, 0.4725], ["B", 0.8014, 0.6447, 0.601], ["B", 0.8776, 0.8798, 0.309], ["O", 0.217, 0.7073, 0.2896], ["O", 0.8879, 0.7873, 0.283], ["B", 0.5132, 0.2229, 0.5983], ["O", 0.8949, 0.6651, 0.5673], ["O", 0.8438, 0.1308, 0.9041], ["N", 0.8884, 0.3354, 0.7332], ["O", 0.9561, 0.9433, 0.5867], ["O", 0.1024, 0.6997, 0.5418], ["O", 0.0625, 0.4734, 0.2769], ["O", 0.1071, 0.3846, 0.7073], ["O", 0.3751, 0.4866, 0.7903], ["O", 0.8412, 0.88, 0.2156], ["O", 0.7401, 0.8826, 0.5594], ["B", 0.399, 0.5024, 0.5658], ["B", 0.9735, 0.0827, 0.6949], ["O", 0.1342, 0.6001, 0.6858], ["B", 0.6288, 0.0671, 0.477], ["N", 0.4453, 0.4084, 0.5634], ["O", 0.9137, 0.9456, 0.5057], ["O", 0.5125, 0.3744, 0.6633], ["O", 0.6946, 0.5596, 0.701], ["O", 0.8218, 0.9516, 0.2905], ["O", 0.5417, 0.8557, 0.5945], ["O", 0.3284, 0.6038, 0.8915], ["N", 0.6986, 0.3505, 0.688], ["B", 0.5696, 0.4469, 0.4358], ["B", 0.9733, 0.4264, 0.8572], ["B", 0.8662, 0.5762, 0.233], ["O", 0.4938, 0.3793, 0.4714], ["B", 0.3104, 0.8036, 0.3183], ["N", 0.3286, 0.109, 0.3613], ["O", 0.3212, 0.6745, 0.5987], ["O", 0.5572, 0.3917, 0.2973], ["O", 0.3035, 0.8672, 0.7533], ["B", 0.5366, 0.9125, 0.8445], ["O", 0.6506, 0.4841, 0.816], ["O", 0.2995, 0.2262, 0.4271], ["O", 0.7241, 0.7626, 0.4626], ["O", 0.0154, 0.9968, 0.7012], ["B", 0.2065, 0.5938, 0.8765], ["O", 0.8541, 0.6742, 0.796], ["B", 0.503, 0.6194, 0.398], ["B", 0.306, 0.6375, 0.3691], ["B", 0.4438, 0.7119, 0.883], ["B", 0.2726, 0.1407, 0.6274], ["N", 0.9266, 0.1315, 0.3681], ["B", 0.3465, 0.3161, 0.4678], ["N", 0.5584, 0.5337, 0.4006], ["O", 0.0072, 0.4487, 0.8083], ["O", 0.515, 0.0658, 0.3651], ["B", 0.5793, 0.4435, 0.5755], ["B", 0.0784, 0.4412, 0.3815], ["B", 0.6889, 0.4828, 0.3009], ["N", 0.5522, 0.8238, 0.8743], ["B", 0.8551, 0.231, 0.5174], ["B", 0.8323, 0.9729, 0.2432], ["O", 0.2928, 0.2282, 0.5105], ["O", 0.4539, 0.1429, 0.4325], ["O", 0.5118, 0.9474, 0.4861], ["B", 0.4037, 0.3889, 0.7732], ["B", 0.2943, 0.0289, 0.5544], ["B", 0.5585, 0.3471, 0.8183], ["O", 0.9604, 0.5446, 0.2194], ["B", 0.5395, 0.1118, 0.4097], ["O", 0.2989, 0.7615, 0.4989], ["O", 0.4897, 0.6381, 0.5667], ["O", 0.7424, 0.0545, 0.6066], ["O", 0.0829, 0.8086, 0.7746], ["B", 0.6346, 0.4302, 0.6856], ["O", 0.3064, 0.5793, 0.7249], ["O", 0.6696, 0.5676, 0.5902], ["N", 0.3743, 0.3958, 0.7237], ["B", 0.8105, 0.1891, 0.6001], ["O", 0.8662, 0.2061, 0.2984], ["O", 0.3337, 0.9327, 0.3141], ["B", 0.8162, 0.6666, 0.688], ["O", 0.4201, 0.0472, 0.8047], ["B", 0.0854, 0.9699, 0.5896], ["B", 0.1798, 0.5207, 0.7067], ["B", 0.2675, 0.4729, 0.4312], ["O", 0.6829, 0.4448, 0.4177], ["B", 0.2275, 0.1238, 0.3415], ["O", 0.5801, 0.0451, 0.8566], ["O", 0.9371, 0.9241, 0.3517], ["B", 0.1467, 0.576, 0.3048], ["B", 0.3609, 0.1639, 0.4091], ["B", 0.6821, 0.2581, 0.651], ["B", 0.9698, 0.2921, 0.71], ["B", 0.854, 0.0597, 0.4038], ["O", 0.0433, 0.6594, 0.6224], ["B", 0.3905, 0.3394, 0.6824], ["N", 0.1241, 0.4336, 0.4274], ["O", 0.9504, 0.3551, 0.3638], ["O", 0.0924, 0.4779, 0.8836], ["N", 0.7888, 0.9615, 0.4346], ["B", 0.9497, 0.7385, 0.7634], ["N", 0.1296, 0.1423, 0.3295], ["B", 0.9157, 0.419, 0.7754], ["H", 0.3999, 0.2044, 0.2071], ["H", 0.5328, 0.343, 0.2662], ["H", 0.5395, 0.2024, 0.2132], ["H", 0.5401, 0.3302, 0.1894], ["H", 0.1365, 0.6998, 0.8455], ["H", 0.7577, 0.0545, 0.8962], ["H", 0.6835, 0.3005, 0.8562], ["H", 0.8369, 0.2091, 0.8941]]}, "definitions": "The barrier for holes is the channel's valence edge less the insulator's, and that for electrons is the insulator's conduction edge less the channel's. By our own rule, the glass's valence edge passes over one filled level for every 20 anions, which in oxides usually puts it 0.2 to 0.7 eV under the highest, and with nitrogen can put it further. Its conduction edge passes over up to as many empty levels that are spread over fewer than ten atoms.", "run_times": ["r²SCAN and HSE06 on the channel in our DFT code, 2 runs (3 to 12 atoms): 10 to 58 s each on 16 vCPUs (AMD EPYC).", "melt, quench and vibrations of the glass with PET-MAD, 6 runs (137 atoms): 1,628 to 3,449 s each on 4 vCPUs (AMD EPYC, Intel Xeon).", "r²SCAN relaxation of the glass in our DFT code, 6 runs (137 atoms): 357 to 791 s each on 16 vCPUs (AMD EPYC, Intel Xeon).", "levels of the glass in our DFT code, once with HSE06 and twice with dielectric-dependent PBE0, 6 runs (137 atoms): 206 to 301 s each on 16 vCPUs (AMD EPYC).", "melt and quench of the film with PET-MAD, 16 runs (170 atoms): 2,036 to 6,498 s each on 4 vCPUs (AMD EPYC, Intel Xeon).", "relaxation of the sheet on the film with PET-MAD and D3, 16 runs (206 atoms): 356 to 1,137 s each on 4 vCPUs (AMD EPYC, Intel Xeon).", "r²SCAN+rVV10 relaxation of the stack in our DFT code, 16 runs (206 atoms): 74 to 151 s each on 16 vCPUs (AMD EPYC, Intel Xeon)."]}